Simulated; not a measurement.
{"formula": "K2Te", "space_group": "Fm-3m", "property": "relaxed structure and ground state", "method": {"name": "r²SCAN0", "program": "dft", "in_general": "The crystal is relaxed with density functional theory in a plane-wave PAW code, using r²SCAN0, a hybrid of r²SCAN with a quarter of exact exchange, with spin. DFT starts from a learned potential's guess (PET-MAD or PET-OMat) where that lies near the starting structure, and from the starting structure too where the guess goes far. A few collinear magnetic orders are tried wherever a moment survives, and the relaxation keeps the starting symmetry unless such an order lowers it. All this is at 0 K, for perfectly ordered crystals, without zero-point energy, spin–orbit coupling, a Hubbard U or long-range dispersion forces. Here r²SCAN relaxes each crystal first and searches its magnetic orders. r²SCAN0 then relaxes it again on a coarser k-mesh, and its energy is corrected to the usual mesh by the change that r²SCAN shows between the two. In HSE06, where we tested it, that leaves an error of about 2 meV per atom in an insulator, and up to 20 in a metal. Where both functionals give a crystal no moments and a gap of over 0.15 eV, and r²SCAN shows that the coarser mesh displaces its structure, that is corrected in the same way.", "caveats": ["Spin–orbit coupling, which is left out, may narrow this gap. In our tests on 257 tellurides, pooled over methods from PBE and r²SCAN to hybrids and G₀W₀, it took 0.2 eV off the gap in the median, and up to 0.6."]}, "structure": {"cell": {"a": 8.164}, "sites": [["K", "8c", 0.25, 0.25, 0.25], ["Te", "4a", 0, 0, 0]], "relaxed_in": "r²SCAN0", "starting_structure": "a measured one from the Crystallography Open Database", "before_relaxation": {"space_group": "Fm-3m", "cell": {"a": 8.152}, "sites": [["K", "8c", 0.25, 0.25, 0.25], ["Te", "4a", 0, 0, 0]]}}, "values": {"volume_Å3_per_atom": 45.34, "density_g_per_cm3": 2.51, "formation_energy_eV_per_atom": -1.283, "band_gap_eV": 3.8, "least_direct_gap_eV": 3.85, "magnetic_order": "none"}, "measured": ["Measured at an unlisted temperature: a = 8.152 Å (Zintl et al., Zeitschrift für Elektrochemie und angewandte physikalische Chemie 40, 588, 1934; COD 1011377). Cells that old were often given in kX units, and so may be 0.2% too short. The relaxed volume is 0.4% larger."], "notes_on_the_results": {"notes": ["Relaxed K₂Te: space group Fm-3m, 3 atoms in the primitive cell, 45.34 Å³ per atom, 2.51 g/cm³", "Neighbours: K has 4 Te at 3.54 Å [KTe₄ tetrahedron]. Te has 8 K at 3.54 Å [TeK₈ cube].", "Formation energy: −1.283 eV per atom, from bcc K (space group Im-3m) and trigonal Te (space group P3_121).", "Magnetism: no moments.", "r²SCAN had relaxed the crystal to 45.65 Å³ per atom.", "Band gap (r²SCAN0): 3.80 eV, indirect, from L to Γ. The least direct gap is 3.85 eV, at Γ. Spin–orbit coupling, which is left out, may narrow this gap. In our tests on 257 tellurides, pooled over methods from PBE and r²SCAN to hybrids and G₀W₀, it took 0.2 eV off the gap in the median, and up to 0.6. On this structure r²SCAN's gap is 2.61 eV, and its least direct gap is 2.66 eV."]}, "run_times": {"this_calculation": ["r²SCAN single point, 3 runs (3 atoms): from 3 s (4×4×4 k-mesh) to 4 s (7×7×7 k-mesh) on 4 vCPUs, summing to 11 s.", "r²SCAN relaxation, 2 runs (3 atoms): 3 s (4×4×4 k-mesh, 4 steps) and 6 s (7×7×7 k-mesh, 2 steps) on 4 vCPUs.", "r²SCAN0 relaxation (3 atoms, 4×4×4 k-mesh, 4 steps): 10 s on 16 vCPUs (AMD EPYC).", "r²SCAN single point with band energies, 2 runs (3 atoms, 4×4×4 k-mesh): 3 s (bands at 33 k-points) and 3 s (bands at 12 k-points) on 4 vCPUs (AMD EPYC).", "r²SCAN0 single point with band energies (3 atoms, 4×4×4 k-mesh, bands at 1 k-point): 7 s on 16 vCPUs (AMD EPYC).", "Together these used 6.3 vCPU-minutes."]}}